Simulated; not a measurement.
{"formula": "MgPt6Al", "space_group": "P4/mmm", "property": "optical response and colour of a metal", "method": {"name": "r²SCAN", "program": "dft", "known_error": "In our tests on 21 metals, its reflectance near 633 nm missed the measured one by 4 percentage points in the median, but by 19 to 28 in copper, TiN and AuAl₂, and in an earlier test by 38 in VN."}, "notes": ["The spectrum is that of independent particles, without local fields or spin–orbit coupling. The free electrons' damping isn't calculated, but taken as 0.1 eV. The transitions between bands are smeared by 0.1 eV, and their lifetimes, which would smooth peaks and dips, are left out.", "A reflectance is a flat surface's at normal incidence, and the colour is that of its mirror reflection in daylight. They and ε are means over polarisations. The film is free-standing and has that mean ε, and the sunlight is AM1.5G. The sphere is far smaller than the wavelength, and a value for a range is a mean over photon energy.", "The lowest plasmon is taken as the first energy at which ε₁ rises through zero with an ε₂ under 2, or under 5 if that zero is sharp. The strongest peak of energy loss can lie far higher. Over 8 eV ε₁ often grazes zero, so the plasmon can be many eV wide, and another zero could have counted. Its energy hasn't been tested against measurement."], "structure": {"cell": {"a": 3.911, "c": 7.808}, "sites": [["Mg", "1a", 0, 0, 0], ["Pt", "1c", 0.5, 0.5, 0], ["Pt", "1d", 0.5, 0.5, 0.5], ["Pt", "4i", 0, 0.5, 0.2554], ["Al", "1b", 0, 0, 0.5]], "relaxed_in": "r²SCAN", "starting_structure": "a calculated one from the Alexandria database"}, "values": {"unscreened_plasma_energy_of_free_electrons_eV": 5.63, "least_unscreened_plasma_energy_over_polarisations_eV": 5.5, "polarisation_of_plasmon_and_onset": "none, as they are those of the mean ε", "lowest_plasmon_eV": 19.13, "interband_onset_eV": null, "reflectance_percent": {"450 nm": 66, "550 nm": 62, "633 nm": 57, "650 nm": 57}, "permittivity_at_633_nm": {"ε1": 2.9, "ε2": 28}, "interband_ε2": {"0.5 eV": 42, "0.75 eV": 33, "1 eV": 30, "1.25 eV": 27, "1.5 eV": 29, "2 eV": 28, "3 eV": 14, "5 eV": 6.4}, "colour_CIELAB": {"L*": 83, "a*": -4, "b*": -4, "C*": 5}, "sunlight_absorbed_by_an_opaque_piece_percent": 36, "daylight_through_a_10_nm_film_percent": 13, "width_of_hyperbolic_range_eV": 0.0, "absorption_of_a_small_sphere_in_water_um2_per_um3": {"400 to 700 nm": 11, "700 to 1350 nm": 4.7}, "mean_interband_ε2_from_800_to_2500_nm": 31}, "ground_state": {"method": "r²SCAN", "program": "dft", "energy_above_hull_meV_per_atom": 8, "magnetic_order": "none"}, "notes_on_the_results": {"notes": ["The free electrons' plasma energy is 5.63 eV (5.7 across c and 5.5 along c). The mean ε₁ first rises through zero at 1.36 eV, but with an ε₂ of 25 that is too damped to count as a plasmon. The lowest zero that is sharp, or has little loss, is the plasmon at 19.13 eV.", "Up to 8 eV, the mean ε₂ of the transitions between bands has a local peak of 34 at 2.3 eV. It is already over 1 at 0.3 eV, the lowest energy that is looked at, so no onset is given. A clear window, in which it stays under 1 just above the plasmon, is looked for only where the plasmon lies under 5 eV.", "At 633 nm, depending on the polarisation, it reflects 58% across c and 56% along c, a contrast of 2 points.", "Between 0.5 and 5 eV, a small sphere of it in water absorbs with its most prominent peak at 4.71 eV, where its cross-section for each volume is 81 μm² per μm³ and ε is −2.0 + 5.6i. The sphere's plasmon needs ε₁ near −3.5 and a small ε₂.", "From 1.61 eV to 1.81 eV, ε₁ is negative for one polarisation and positive for another, and that is the widest of several such stretches. But to count as hyperbolic it has to be larger in size than ε₂ in both, and no such range is 0.05 eV wide. Within that stretch it comes nearest at 1.72 eV, where ε is 1.5 + 30i across c and −0.89 + 28i along c."]}, "run_times": {"this_property": ["r²SCAN single point with independent-particle optics (8 atoms, 486 k-points, 129 bands, k·p interpolation between the k-points): 85 s on 4 vCPUs (AMD EPYC)."]}}